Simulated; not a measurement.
{"formula": "WCrMn", "space_group": "Imma", "property": "plasma frequency and Fermi velocity", "method": {"name": "r²SCAN", "program": "The DFT code and BoltzTraP2 26.3.1", "known_error": "In our tests on 28 metals, its plasma frequencies missed the measured ones by 13% in the median and were mostly too high, most of all in the magnets Fe and FeSn, at 1.7 and 2.6 times the measured."}, "notes": ["BoltzTraP2 interpolated the bands from 960 irreducible k-points. The sums over the Fermi surface are at 300 K, without spin–orbit coupling. The plasma frequency is Drude's, unscreened. All electrons are taken to have one mean free path λ, which isn't calculated. Correlations that make electrons heavier are left out.", "These are the figures of the magnetic order that is given, and can change much with that order.", "The remaining notes are on the crystal's structure and ground state.", "r²SCAN puts the magnetic metals Cr, Fe and Co too low in energy beside many of their compounds, so one that has been made can seem unstable, most of all where that element is among its competing phases.", "A non-collinear magnetic order, of which none was calculated, may be lower.", "r²SCAN can give a metal moments that are too large, or that the real one lacks, and can choose the wrong order."], "caution": "The crystal's structure or ground state is in some doubt; see the notes after the results.", "values": {"plasma_frequency_eV": 2.65, "rms_fermi_velocity_1e5_m_per_s": 1.87, "resistivity_times_mean_free_path_1e-16_ohm_m2": 14.2, "lowest_plasma_frequency_eV": 2.49, "highest_plasma_frequency_eV": 2.73, "resistivity_times_mean_free_path_along_best_axis_1e-16_ohm_m2": 13.7, "resistivity_times_mean_free_path_along_worst_axis_1e-16_ohm_m2": 15.5}, "structure": {"cell": {"a": 4.706, "b": 4.866, "c": 6.743}, "sites": [["W", "4e", 0, 0.25, 0.6252], ["Cr", "4c", 0.25, 0.25, 0.25], ["Mn", "4a", 0, 0, 0]], "relaxed_in": "r²SCAN", "starting_structure": "a calculated one from the Alexandria database"}, "ground_state": {"method": "r²SCAN", "program": "dft", "energy_above_hull_meV_per_atom": 201, "magnetic_order": "antiferromagnetic"}, "notes_on_the_results": {"notes": ["The plasma frequency is 2.73 eV along a, 2.72 along b and 2.49 along c, with a root mean square of 2.65. On their own k-mesh, these sums have 0.99 states per eV and atom at the Fermi level.", "The resistivity times λ is 13.7 × 10⁻¹⁶ Ω m² along a, 13.7 along b and 15.5 along c, with a harmonic mean of 14.2.", "The remaining notes are on the crystal's structure and ground state.", "In its magnetic order, a distortion strains the crystal by up to 0.8%, which is averaged out in the structure that is given."]}, "run_times": {"this_property": ["r²SCAN single point with band energies, 6 runs (12 atoms, 576 k-points, spin-polarised): from 35 s (bands at 141 k-points) to 69 s (bands at 480 k-points) on 16 vCPUs (AMD EPYC), summing to 5.5 min.", "BoltzTraP2, band interpolation and Boltzmann transport, 3 runs (12 atoms): from 9 s (20 bands, 141 irreducible k-points) to 11 s (22 bands, 960 irreducible k-points) on 4 vCPUs (AMD EPYC), summing to 30 s.", "Together these used 90 vCPU-minutes."]}}